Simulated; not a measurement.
{"formula": "Li2Cd5O5", "space_group": "C2/m", "property": "plasma frequency and Fermi velocity", "method": {"name": "r²SCAN", "program": "The DFT code and BoltzTraP2 26.3.1", "known_error": "In our tests on 28 metals, its plasma frequencies missed the measured ones by 13% in the median and were mostly too high, most of all in the magnets Fe and FeSn, at 1.7 and 2.6 times the measured."}, "notes": ["BoltzTraP2 interpolated the bands from 2646 irreducible k-points. The sums over the Fermi surface are at 300 K, without spin–orbit coupling. The plasma frequency is Drude's, unscreened. All electrons are taken to have one mean free path λ, which isn't calculated. Correlations that make electrons heavier are left out."], "structure": {"cell": {"a": 11.113, "b": 3.244, "c": 8.905, "beta": 92.13}, "sites": [["Li", "4i", 0.4918, 0, 0.2713], ["Cd", "2a", 0, 0, 0], ["Cd", "4i", 0.1465, 0, 0.4734], ["Cd", "4i", 0.267, 0, 0.8439], ["O", "2d", 0, 0.5, 0.5], ["O", "4i", 0.0979, 0, 0.2242], ["O", "4i", 0.3667, 0, 0.0986]], "relaxed_in": "r²SCAN", "starting_structure": "a calculated one from the Alexandria database"}, "values": {"plasma_frequency_eV": 1.5, "rms_fermi_velocity_1e5_m_per_s": 5.47, "resistivity_times_mean_free_path_1e-16_ohm_m2": 123, "lowest_plasma_frequency_eV": 1.05, "highest_plasma_frequency_eV": 1.92, "resistivity_times_mean_free_path_along_best_axis_1e-16_ohm_m2": 81.7, "resistivity_times_mean_free_path_along_worst_axis_1e-16_ohm_m2": 243}, "ground_state": {"method": "r²SCAN", "program": "dft", "energy_above_hull_meV_per_atom": 48, "magnetic_order": "none"}, "notes_on_the_results": {"notes": ["The plasma frequency is 1.92 eV along b, 1.40 at 10° from the normal to the bc plane and 1.05 at 10° from c, with a root mean square of 1.50. On their own k-mesh, these sums have 0.038 states per eV and atom at the Fermi level.", "The resistivity times λ is 81.7 × 10⁻¹⁶ Ω m² along b, 124 at 7° from the normal to the bc plane and 243 at 7° from c, with a harmonic mean of 123."]}, "run_times": {"this_property": ["r²SCAN single point with band energies, 8 runs (12 atoms, 288 k-points): from 12 s (bands at 1,323 k-points) to 43 s (bands at 157 k-points) on 16 vCPUs, summing to 3.1 min.", "BoltzTraP2, band interpolation and Boltzmann transport, 4 runs (12 atoms, 2 bands): from 3 s (157 irreducible k-points) to 37 s (2,646 irreducible k-points) on 4 vCPUs (AMD EPYC), summing to 50 s.", "Together these used 54 vCPU-minutes."]}}